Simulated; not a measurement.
{"formula": "C19H15BINO2", "space_group": "P-1", "property": "relaxed structure and formation energy", "method": {"name": "r²SCAN+rVV10", "program": "dft", "known_error": "On molecular and organic crystals with hydrogen in our tests, none with a Hubbard U, it put 14 formation energies 0.1 eV per atom below their measured enthalpies, and made volumes 5% too small, on average. Its competing phases and elements may have used any of our builds. Put on one zero, their energies agreed within 0.13 meV per atom in nine of ten, but about one magnetic run in fifty ended in another state."}, "notes": ["The values with spin–orbit coupling rest on a further run, with no atom moved. All the others leave it out.", "The hull is built from a list of measured and predicted phases of these elements, in the same method. Most of those were relaxed by a learned potential and then loosely by DFT, which in a few left the potential's cell as it was.", "The formation energy leaves out zero-point energy, which matters with so much hydrogen.", "The cohesive energy is relative to free atoms, and not to free molecules.", "An organic compound can lie far above the hull and still keep, since its bonds change only over high barriers.", "The groups are judged by their atoms' distances, and leave out bonds to metals.", "A label such as C1 counts that element's sites, in the structure's order.", "Our list of phases has no other structure of this formula, so none was compared.", "In a crystal of molecules, the gap in r²SCAN+rVV10 was typically 35 to 45% narrower than by G₀W₀ in our tests."], "structure": {"cell": {"a": 7.21, "b": 10.883, "c": 11.531, "alpha": 108.98, "beta": 102.67, "gamma": 97.83}, "sites": [["C", "2i", -0.0049, 0.0143, 0.3333], ["C", "2i", 0.0344, 0.1562, 0.175], ["C", "2i", 0.0525, 0.3518, 0.7947], ["C", "2i", 0.0708, 0.4877, 0.8096], ["C", "2i", 0.104, 0.8249, 0.7573], ["C", "2i", 0.1214, 0.8961, 0.6783], ["C", "2i", 0.1421, 0.3159, 0.8922], ["C", "2i", 0.1314, -0.003, 0.2643], ["C", "2i", 0.1546, 0.0671, 0.184], ["C", "2i", 0.1792, 0.5857, 0.9227], ["C", "2i", 0.255, 0.4147, 0.0107], ["C", "2i", 0.2743, 0.5525, 0.0261], ["C", "2i", 0.3127, 0.3413, 0.5471], ["C", "2i", 0.3391, 0.4798, 0.5714], ["C", "2i", 0.3867, 0.6486, 0.143], ["C", "2i", 0.4027, 0.2978, 0.6388], ["C", "2i", 0.45, 0.4694, 0.2169], ["C", "2i", 0.477, 0.6097, 0.2408], ["C", "2i", 0.4554, 0.5719, 0.6854], ["H", "2i", -0.0204, 0.958, 0.3941], ["H", "2i", -0.0019, 0.5133, 0.7306], ["H", "2i", 0.0338, 0.7242, 0.2959], ["H", "2i", 0.0476, 0.212, 0.1133], ["H", "2i", 0.1298, 0.2122, 0.8814], ["H", "2i", 0.1968, 0.7561, 0.7663], ["H", "2i", 0.1963, 0.6907, 0.9374], ["H", "2i", 0.2218, 0.9266, 0.2726], ["H", "2i", 0.222, 0.2704, 0.4552], ["H", "2i", 0.2679, 0.513, 0.4976], ["H", "2i", 0.3502, 0.2176, 0.0747], ["H", "2i", 0.4038, 0.7535, 0.1567], ["H", "2i", 0.382, 0.192, 0.622], ["H", "2i", 0.464, 0.9111, 0.0399], ["H", "2i", 0.4783, 0.6777, 0.7033], ["B", "2i", 0.3073, 0.04, 0.1052], ["O", "2i", 0.3684, 0.9243, 0.0895], ["O", "2i", 0.3786, 0.1254, 0.0527], ["N", "2i", 0.3413, 0.3763, 0.1047], ["I", "2i", 0.3211, 0.8623, 0.5691]], "relaxed_in": "r²SCAN+rVV10", "before_relaxation": {"source": "a measured one from the Crystallography Open Database", "space_group": "P-1", "cell": {"a": 7.384, "b": 11.183, "c": 12.07, "alpha": 110.3, "beta": 103.06, "gamma": 94.72}, "sites": [["C", "2i", 0.0116, 0.0264, 0.3312], ["C", "2i", 0.052, 0.1682, 0.1879], ["C", "2i", 0.0539, 0.3401, 0.7987], ["C", "2i", 0.068, 0.4686, 0.8058], ["C", "2i", 0.082, 0.8098, 0.7465], ["C", "2i", 0.1011, 0.883, 0.6707], ["C", "2i", 0.1434, 0.3108, 0.8949], ["C", "2i", 0.144, 0.0045, 0.2626], ["C", "2i", 0.1684, 0.0739, 0.1901], ["C", "2i", 0.173, 0.5685, 0.9125], ["C", "2i", 0.2533, 0.4122, 0.0086], ["C", "2i", 0.2661, 0.5433, 0.0153], ["C", "2i", 0.34, 0.3308, 0.566], ["C", "2i", 0.361, 0.467, 0.5823], ["C", "2i", 0.3749, 0.6381, 0.1264], ["C", "2i", 0.426, 0.2933, 0.6583], ["C", "2i", 0.4437, 0.4772, 0.2106], ["C", "2i", 0.4604, 0.6105, 0.2248], ["C", "2i", 0.4675, 0.556, 0.6902], ["H", "2i", 0.0002, 0.978, 0.3791], ["H", "2i", 0.0071, 0.4866, 0.7386], ["H", "2i", 0.0181, 0.7262, 0.2732], ["H", "2i", 0.0653, 0.2169, 0.1407], ["H", "2i", 0.134, 0.2248, 0.8876], ["H", "2i", 0.1579, 0.7485, 0.7512], ["H", "2i", 0.182, 0.6533, 0.9163], ["H", "2i", 0.2177, 0.9416, 0.2659], ["H", "2i", 0.2666, 0.2686, 0.4919], ["H", "2i", 0.3025, 0.4921, 0.5193], ["H", "2i", 0.3373, 0.1914, 0.0796], ["H", "2i", 0.3896, 0.724, 0.1333], ["H", "2i", 0.4118, 0.2059, 0.6463], ["H", "2i", 0.4483, 0.9219, 0.0473], ["H", "2i", 0.483, 0.6427, 0.6997], ["B", "2i", 0.313, 0.0427, 0.1107], ["O", "2i", 0.374, 0.9274, 0.0893], ["O", "2i", 0.3821, 0.1248, 0.0605], ["N", "2i", 0.3402, 0.3774, 0.1019], ["I", "2i", 0.2942, 0.8421, 0.5656]]}}, "values": {"formation_energy_eV_per_atom": -0.16, "energy_above_hull_meV_per_atom": 208, "cohesive_energy_eV_per_atom": 5.28, "band_gap_eV": 2.15, "gap_is_direct": true, "least_direct_gap_eV": 2.15, "density_g_per_cm3": 1.74, "volume_Å3_per_atom": 10.43, "magnetic_order": "none", "formation_energy_with_spin_orbit_eV_per_atom": -0.16, "band_gap_with_spin_orbit_eV": 2.15, "least_direct_gap_with_spin_orbit_eV": 2.15, "covalent_groups_of_non_metals_per_formula_unit": {"C6H6BIO2": 1, "C13H9N": 1}, "dimensions_of_bonding": 0, "is_polar": false, "nearest_neighbours_Å": {"H–O": 0.99, "C–H": 1.08, "C–N": 1.34, "B–O": 1.36, "C–C": 1.37, "C–I": 2.11}, "neighbours": {"C1, C2, C3, C4, C5, C7, C8, C10, C13, C14, C15, C16 and C19": "1 H at 1.08 to 1.09 Å and 2 C at 1.37 to 1.42 Å (C–C–C 119 to 122°)", "C6": "2 C at 1.39 Å (121° apart) and 1 I at 2.11 Å", "C9": "2 C at 1.40 Å (117° apart) and 1 B at 1.57 Å", "C11 and C17": "1 N at 1.34 Å and 2 C at 1.42 to 1.44 Å", "C12 and C18": "3 C at 1.39 to 1.44 Å", "H1, H2, H3, H4, H5, H6, H7, H8, H9, H10, H12, H13 and H15": "1 C at 1.08 to 1.09 Å", "H11": "1 O at 1.01 Å, facing 1 N at 1.66 Å (O–H···N 170°)", "H14": "1 O at 0.99 Å, facing 1 O at 1.72 Å (O–H···O 175°)", "B": "2 O at 1.36 and 1.37 Å (120° apart) and 1 C at 1.57 Å", "O1 and O2": "1 H at 0.99 to 1.01 Å and 1 B at 1.36 to 1.37 Å", "N": "2 C at 1.34 Å (119° apart)", "I": "1 C at 2.11 Å"}, "lowest_mixture_of_other_formulas": [{"formula": "C", "share_of_atoms": 0.423}, {"formula": "CH4", "space_group": "I-43m", "share_of_atoms": 0.321, "formation_energy_eV_per_atom": -0.258, "structure_is_from": "the Materials Project"}, {"formula": "NH4I", "space_group": "P4/nmm", "share_of_atoms": 0.154, "formation_energy_eV_per_atom": -0.499, "structure_is_from": "the Materials Project"}, {"formula": "HBO2", "space_group": "P2_1/c", "share_of_atoms": 0.103, "formation_energy_eV_per_atom": -2.038, "structure_is_from": "the Materials Project"}], "energy_above_that_mixture_meV_per_atom": 208}, "measured": ["Measured at 301 K: a = 7.384 Å, b = 11.183 Å, c = 12.070 Å, α = 110.30°, β = 103.06° and γ = 94.72° (Crystal Growth & Design, 2014; COD 4511583). The relaxed volume is 9.3% smaller. In the measured cell, the relaxed fractional coordinates put the farthest atom 0.50 Å from its measured place."], "notes_on_the_results": {"notes": ["DFT reaches this structure both by itself and after a learned potential has taken the relaxation's first steps. No distortion of lower symmetry was looked for, except any that an order of spins or orbitals brings, so the crystal may be unstable against one.", "Its volume ends 9% smaller than in the measured structure from which it began. The calculation leaves out thermal and zero-point expansion.", "The strongest bonds, judged by their lengths, form separate C₁₃H₉N and C₆H₆BO₂I groups, and the shortest contact between those is H–N at 1.66 Å. Between atoms other than H it is O–N at 2.66 Å.", "The formation energy is relative to graphite, H₂ molecules, α-rhombohedral B, O₂ molecules, N₂ molecules and solid I₂.", "No moments survive from a start with parallel spins.", "The band gap is direct, at the zone-boundary point k = (0.5, −0.5, 0). The conduction bands are as low at the zone-boundary point k = (0.5, 0, 0), to within 0.01 eV. Here k is in the reciprocal axes of the conventional cell."]}, "run_times": {"relaxation_and_ground_state": ["The learned potential PET-MAD, first guess at the structure, which DFT may not use (78 atoms): 37 s on 4 vCPUs (AMD EPYC).", "r²SCAN+rVV10 single point, 3 runs (78 atoms, 12 k-points): from 11 s to 20 s (spin-polarised) on 16 vCPUs, summing to 43 s.", "r²SCAN+rVV10 relaxation, 5 runs (78 atoms): from 11 s (12 k-points, 2 steps) to 60 s (12 k-points, 15 steps) on 16 vCPUs (Intel Xeon), summing to 2.5 min.", "r²SCAN+rVV10 single point with band energies, 3 runs (78 atoms, 12 k-points): from 13 s (bands at 30 k-points) to 35 s (bands at 87 k-points) on 16 vCPUs, summing to 75 s.", "r²SCAN+rVV10+SOC single point with band energies (78 atoms, 12 k-points, bands at 13 k-points): 47 s on 16 vCPUs (Intel Xeon).", "Together these used 86 vCPU-minutes."]}}